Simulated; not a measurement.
{"formula": "BaGaGeH", "space_group": "P3m1", "property": "large polarons", "method": {"name": "r²SCAN, by Fröhlich's model and Feynman's solution of it, from the band masses, the Born charges and the vibrations at Γ", "program": "dft", "known_error": "In our tests on six simple semiconductors and halides, the electrons' coupling lay within 20% of the value that follows from measurements in five (listed by Devreese, arXiv:cond-mat/0004497) and was half of it in CuCl (whose measured phonon we took from memory), and holes, edges of d or f bands and compounds of Pb, Bi or Po weren't tested."}, "notes": ["Masses are in electron masses, at the polar phonons' energy from each band edge, and α is the Fröhlich coupling. The model leaves out short-range forces, which can trap a carrier whatever its α."], "caution": "Some of these results are doubtful; see the notes after them.", "structure": {"cell": {"a": 4.326, "c": 5.252}, "sites": [["Ba", "1a", 0, 0, 0], ["Ga", "1b", "1/3", "2/3", 0.4523], ["Ge", "1c", "2/3", "1/3", 0.5525], ["H", "1b", "1/3", "2/3", 0.1246]], "relaxed_in": "r²SCAN", "starting_structure": "a calculated one from the Materials Project"}, "values": {"electron_frohlich_coupling": 0.107, "electron_polaron_binding_meV": 3.8, "electron_polaron_mass_m_e": 0.046, "hole_frohlich_coupling": 0.284, "hole_polaron_binding_meV": 10, "hole_polaron_mass_m_e": 0.47, "mean_longitudinal_polar_phonon_meV": 37}, "ground_state": {"method": "r²SCAN", "program": "dft", "energy_above_hull_meV_per_atom": 0, "magnetic_order": "none"}, "notes_on_the_results": {"notes": ["ε∞ is 15.55 and ε₀ is 21.3, and 1/ε∞ − 1/ε₀, as a mean over directions, is 0.0186. The longitudinal polar modes that screen most lie between 14 and 154 meV. One mean stands for them only roughly.", "Electrons, at A: the conductivity mass is 0.045, and α uses ⟨√m⟩² = 0.054. Summed over the polar modes, α is 0.11, and with a mean phonon of 36 meV the length √(ħ/2mω) is 44.6 Å. The polaron is bound by 3.8 meV, and its mass is 0.046. By direction and band, the masses run from about 0.031 to 0.25 or more, so one mass stands for them only roughly.", "Holes, at A: the conductivity mass is 0.45, and α uses ⟨√m⟩² = 0.41, over 3 bands. Summed over the polar modes, α is 0.28, and with a mean phonon of 36 meV the length √(ħ/2mω) is 16.0 Å. The polaron is bound by 10.2 meV, and its mass is 0.47. By direction and band, the masses run from about 0.026 to 1.6 or more, so one mass stands for them only roughly.", "With so narrow a calculated gap, ε∞ and a light band's mass can be far off, and the polarons' values with them.", "The remaining notes are on the crystal's structure and ground state.", "At its size, the gap in r²SCAN is typically 20 to 40% too narrow, by our tests, and can be under half the real one."]}, "run_times": {"this_property": ["r²SCAN DFPT Γ-point phonons, permittivity and Born charges with their ground state (4 atoms, 525 k-points, 1,029-point k-mesh for the density and further k-points of its own for the field's response): 33 s on 16 vCPUs (AMD EPYC).", "r²SCAN single point with band energies (4 atoms, 288 k-points, bands at 56 k-points): 8 s on 4 vCPUs (AMD EPYC).", "Together these used 9.3 vCPU-minutes."]}}